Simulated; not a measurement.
{"series": "Capture at the (+2/+1) level of Sr_Hf in Hf₀.₅Zr₀.₅O₂ in hafnia's polar orthorhombic form, with Hf and Zr in alternate (001) planes, alone and with a neighbouring defect", "what_changes": "the neighbour", "about": "These values are gathered from the members' own records, and the series may have further members that aren't given here. A pair of members is compared in the methods that have both. The methods disagree on it if two put it in opposite orders, each by more than any stated margin, and it's otherwise too close to tell if one is within that margin. Signs are counted likewise. A percentage is null where the mean size is within the margin. Agreement between methods doesn't show that they're right.", "quantities": [{"quantity": "the level above the valence band, in eV", "methods_and_checks": ["DFT, in supercells of 120 to 224 sites, with the screened hybrid HSE06, r²SCAN with 1/ε∞ of exact exchange (DD-r²SCAN), the middle-range hybrid HISS and plain r²SCAN. Each has its own band edges and its own curves, along the line between the two charges' minima. A small v is a vacancy. HSE06's levels passed their lab check, missing 55 measured ones, mostly in Si, Ge and GaN, by 0.13 eV on average (10% of the gap), while HISS's and r²SCAN's failed it. HSE06's differences within a host missed by 0.14 eV, nearly their own mean size, its only three in oxides were about 0.4 eV too shallow, and no gate oxide or silicon nitride was checked."], "members": [{"member": "Sr_Hf", "note": "Its own record has further notes. The search for starts, in HSE06 or r²SCAN, met a state well under its own lowest Sr_Hf(+2), at this charge or another, in which the host had rearranged further or another defect had formed. That state wasn't taken as a start. The search for starts, in HSE06 or r²SCAN, met a state well under its own lowest Sr_Hf(+1), at this charge or another, in which the host had rearranged further or another defect had formed. That state wasn't taken as a start.", "HSE06": 0.61, "DD-r²SCAN": 0.96, "HISS": 1.02, "r²SCAN": 0.01}, {"member": "Sr_Hf–v_O", "note": "It lies on site 2 of O's 4 kinds (2 Hf and 1 Zr at a mean 2.11 Å in the crystal). +1 is never the stable charge. Its own record has further notes. Its +2 is a form that was reached from a neighbouring charge, 0.24 eV (4% of the gap) under the search's, and other members may have such a form uncounted.", "HSE06": 1.26, "HISS": 1.86}, {"member": "Sr_Hf–H_i", "note": "Its own record has further notes.", "HSE06": 0.62, "DD-r²SCAN": 0.99, "HISS": 1.04, "r²SCAN": 0.03}, {"member": "N_O–Sr_Hf", "note": "It lies on site 2 of O's 4 kinds (2 Hf and 1 Zr at a mean 2.11 Å in the crystal). Its own record has further notes. In N_O–Sr_Hf(+2), N has left its site. In N_O–Sr_Hf(+1), N has left its site.", "HSE06": 1.62, "DD-r²SCAN": 1.96, "HISS": 2.15, "r²SCAN": 0.82}, {"member": "F_O–Sr_Hf", "note": "It lies on site 1 of O's 4 kinds (1 Hf and 2 Zr at a mean 2.11 Å in the crystal). Its own record has further notes. It's outside the gap in r²SCAN.", "HSE06": 0.58, "DD-r²SCAN": 0.94, "HISS": 1.0, "r²SCAN": -0.01}, {"member": "Mg_Hf–Sr_Hf", "note": "Its own record has further notes. It's outside the gap in r²SCAN. The search for starts, in HSE06 or r²SCAN, met a state well under its own lowest Mg_Hf–Sr_Hf(+2), at this charge or another, in which the host had rearranged further or another defect had formed. That state wasn't taken as a start.", "HSE06": 0.49, "DD-r²SCAN": 0.86, "HISS": 0.94, "r²SCAN": -0.17}, {"member": "Sc_Hf–Sr_Hf", "note": "Its own record has further notes. It's outside the gap in r²SCAN. The search for starts, in HSE06 or r²SCAN, met a state well under its own lowest Sc_Hf–Sr_Hf(+2), at this charge or another, in which the host had rearranged further or another defect had formed. That state wasn't taken as a start. The search for starts, in HSE06 or r²SCAN, met a state well under its own lowest Sc_Hf–Sr_Hf(+1), at this charge or another, in which the host had rearranged further or another defect had formed. That state wasn't taken as a start.", "HSE06": 0.42, "DD-r²SCAN": 0.81, "HISS": 0.92, "r²SCAN": -0.22}, {"member": "Sr_Hf–Y_Hf", "note": "Its own record has further notes. It's outside the gap in r²SCAN. The search for starts, in HSE06 or r²SCAN, met a state well under its own lowest Sr_Hf–Y_Hf(+2), at this charge or another, in which the host had rearranged further or another defect had formed. That state wasn't taken as a start. The search for starts, in HSE06 or r²SCAN, met a state well under its own lowest Sr_Hf–Y_Hf(+1), at this charge or another, in which the host had rearranged further or another defect had formed. That state wasn't taken as a start.", "HSE06": 0.43, "DD-r²SCAN": 0.85, "HISS": 0.96, "r²SCAN": -0.17}, {"member": "La_Hf–Sr_Hf", "note": "Its own record has further notes. Its +2 is a form that was reached from a neighbouring charge, 0.16 eV (3% of the gap) under the search's, and other members may have such a form uncounted. The search for starts, in HSE06 or r²SCAN, met a state well under its own lowest La_Hf–Sr_Hf(+2), at this charge or another, in which the host had rearranged further or another defect had formed. That state wasn't taken as a start. The search for starts, in HSE06 or r²SCAN, met a state well under its own lowest La_Hf–Sr_Hf(+1), at this charge or another, in which the host had rearranged further or another defect had formed. That state wasn't taken as a start.", "HSE06": 0.64, "DD-r²SCAN": 0.99, "HISS": 1.05, "r²SCAN": 0.02}, {"member": "La_Zr–Sr_Hf", "note": "Its own record has further notes. It's outside the gap in r²SCAN. The search for starts, in HSE06 or r²SCAN, met a state well under its own lowest La_Zr–Sr_Hf(+2), at this charge or another, in which the host had rearranged further or another defect had formed. That state wasn't taken as a start. The search for starts, in HSE06 or r²SCAN, met a state well under its own lowest La_Zr–Sr_Hf(+1), at this charge or another, in which the host had rearranged further or another defect had formed. That state wasn't taken as a start.", "HSE06": 0.48, "DD-r²SCAN": 0.85, "HISS": 0.94}, {"member": "Sr_Hf–Ta_Hf", "note": "Its own record has further notes. It's outside the gap in r²SCAN.", "HSE06": 0.57, "DD-r²SCAN": 0.92, "HISS": 0.98, "r²SCAN": -0.07}, {"member": "Sr_Hf–W_Hf", "note": "+1 is never the stable charge. Its own record has further notes.", "HSE06": 1.17, "DD-r²SCAN": 1.34, "HISS": 1.73, "r²SCAN": 0.14}]}, {"quantity": "the mean of the two charges' relaxation energies, in eV", "methods_and_checks": ["DFT, in supercells of 120 to 224 sites, with the screened hybrid HSE06, r²SCAN with 1/ε∞ of exact exchange (DD-r²SCAN), the middle-range hybrid HISS and plain r²SCAN. Each has its own band edges and its own curves, along the line between the two charges' minima. A small v is a vacancy. These missed their lab check: 20 in HSE06, mostly in GaN, were too large by 0.17 eV on average (53% of their mean), as an offset and not a factor, though changes within a host were good to 28%."], "members": [{"member": "Sr_Hf", "note": "Its own record has further notes. HSE06's, DD-r²SCAN's and r²SCAN's rest on an extended curve.", "DD-r²SCAN": 1.39}, {"member": "Sr_Hf–v_O", "note": "It lies on site 2 of O's 4 kinds (2 Hf and 1 Zr at a mean 2.11 Å in the crystal). +1 is never the stable charge. Its own record has further notes. Its +2 is a form that was reached from a neighbouring charge, 0.24 eV (4% of the gap) under the search's, and other members may have such a form uncounted. HSE06's and DD-r²SCAN's rest on an extended curve. In r²SCAN the relaxation energy of Sr_Hf–v_O(+2) is from a calculated point that the curves leave out, where the carrier has partly spread.", "HSE06": 3.25, "DD-r²SCAN": 3.36, "HISS": 3.6}, {"member": "Sr_Hf–H_i", "note": "Its own record has further notes. HSE06's, DD-r²SCAN's and r²SCAN's rest on an extended curve.", "HSE06": 1.34, "DD-r²SCAN": 1.38, "HISS": 1.44}, {"member": "N_O–Sr_Hf", "note": "It lies on site 2 of O's 4 kinds (2 Hf and 1 Zr at a mean 2.11 Å in the crystal). Its own record has further notes. In N_O–Sr_Hf(+2), N has left its site. In N_O–Sr_Hf(+1), N has left its site. r²SCAN's rests on an extended curve.", "DD-r²SCAN": 1.45, "HISS": 1.52, "r²SCAN": 1.27}, {"member": "F_O–Sr_Hf", "note": "It lies on site 1 of O's 4 kinds (1 Hf and 2 Zr at a mean 2.11 Å in the crystal). Its own record has further notes. HSE06's, DD-r²SCAN's and r²SCAN's rest on an extended curve.", "HSE06": 1.32, "DD-r²SCAN": 1.35, "HISS": 1.42}, {"member": "Mg_Hf–Sr_Hf", "note": "Its own record has further notes. HSE06's and DD-r²SCAN's rest on an extended curve.", "HSE06": 1.34, "DD-r²SCAN": 1.39, "HISS": 1.38}, {"member": "Sc_Hf–Sr_Hf", "note": "Its own record has further notes. HSE06's and DD-r²SCAN's rest on an extended curve. In HSE06, DD-r²SCAN and r²SCAN Sc_Hf–Sr_Hf(+1) changes its electronic state on the way to the conduction band, probably as its remaining hole hops to the carrier's atom.", "HSE06": 1.17, "DD-r²SCAN": 1.27, "HISS": 1.4, "r²SCAN": 0.66}, {"member": "Sr_Hf–Y_Hf", "note": "Its own record has further notes. HSE06's, DD-r²SCAN's, HISS's and r²SCAN's rest on an extended curve.", "DD-r²SCAN": 1.24, "HISS": 1.39, "r²SCAN": 0.74}, {"member": "La_Hf–Sr_Hf", "note": "Its own record has further notes. Its +2 is a form that was reached from a neighbouring charge, 0.16 eV (3% of the gap) under the search's, and other members may have such a form uncounted. HSE06's, DD-r²SCAN's and r²SCAN's rest on an extended curve."}, {"member": "La_Zr–Sr_Hf", "note": "Its own record has further notes. HSE06's, DD-r²SCAN's and r²SCAN's rest on an extended curve.", "HSE06": 1.29, "DD-r²SCAN": 1.31, "HISS": 1.39}, {"member": "Sr_Hf–Ta_Hf", "note": "Its own record has further notes. HSE06's, DD-r²SCAN's and r²SCAN's rest on an extended curve.", "HSE06": 1.42, "DD-r²SCAN": 1.48, "HISS": 1.59}, {"member": "Sr_Hf–W_Hf", "note": "+1 is never the stable charge. Its own record has further notes. HSE06's, DD-r²SCAN's and HISS's rest on an extended curve."}]}, {"quantity": "the classical barrier to capturing an electron, in eV, where the level is in the gap and the curves give one under 2.5", "methods_and_checks": ["DFT, in supercells of 120 to 224 sites, with the screened hybrid HSE06, r²SCAN with 1/ε∞ of exact exchange (DD-r²SCAN), the middle-range hybrid HISS and plain r²SCAN. Each has its own band edges and its own curves, along the line between the two charges' minima. A small v is a vacancy. These missed their lab check: half of 16 in HSE06 were 0.12 to 2.3 eV where the measured activation energy is under 0.09, so a high one doesn't show that the real capture is slow."], "members": [{"member": "Sr_Hf", "note": "Its own record has further notes. HSE06's, DD-r²SCAN's and HISS's rest on an extended curve."}, {"member": "Sr_Hf–v_O", "note": "It lies on site 2 of O's 4 kinds (2 Hf and 1 Zr at a mean 2.11 Å in the crystal). +1 is never the stable charge. Its own record has further notes. Its +2 is a form that was reached from a neighbouring charge, 0.24 eV (4% of the gap) under the search's, and other members may have such a form uncounted. HSE06's, HISS's and r²SCAN's rest on an extended curve.", "HSE06": 0.01, "HISS": 0.0, "r²SCAN": 0.04}, {"member": "Sr_Hf–H_i", "note": "Its own record has further notes. DD-r²SCAN's and r²SCAN's rest on an extended curve."}, {"member": "N_O–Sr_Hf", "note": "It lies on site 2 of O's 4 kinds (2 Hf and 1 Zr at a mean 2.11 Å in the crystal). Its own record has further notes. In N_O–Sr_Hf(+2), N has left its site. In N_O–Sr_Hf(+1), N has left its site."}, {"member": "F_O–Sr_Hf", "note": "It lies on site 1 of O's 4 kinds (1 Hf and 2 Zr at a mean 2.11 Å in the crystal). Its own record has further notes. DD-r²SCAN's rests on an extended curve."}, {"member": "Mg_Hf–Sr_Hf", "note": "Its own record has further notes. HSE06's and DD-r²SCAN's rest on an extended curve."}, {"member": "Sc_Hf–Sr_Hf", "note": "Its own record has further notes. HSE06's is over 2.5. In HSE06 Sc_Hf–Sr_Hf(+1) changes its electronic state on the way to the conduction band, probably as its remaining hole hops to the carrier's atom."}, {"member": "Sr_Hf–Y_Hf", "note": "Its own record has further notes. HSE06's is over 2.5."}, {"member": "La_Hf–Sr_Hf", "note": "Its own record has further notes. Its +2 is a form that was reached from a neighbouring charge, 0.16 eV (3% of the gap) under the search's, and other members may have such a form uncounted. HSE06's, DD-r²SCAN's and HISS's rest on an extended curve."}, {"member": "La_Zr–Sr_Hf", "note": "Its own record has further notes. HSE06's rests on an extended curve."}, {"member": "Sr_Hf–Ta_Hf", "note": "Its own record has further notes."}, {"member": "Sr_Hf–W_Hf", "note": "+1 is never the stable charge. Its own record has further notes. HSE06's, DD-r²SCAN's and HISS's rest on an extended curve.", "HSE06": 0.02, "DD-r²SCAN": 0.09, "HISS": 0.0}]}, {"quantity": "the classical barrier to capturing a hole, in eV, where the level is in the gap and the curves give one under 2.5", "methods_and_checks": ["DFT, in supercells of 120 to 224 sites, with the screened hybrid HSE06, r²SCAN with 1/ε∞ of exact exchange (DD-r²SCAN), the middle-range hybrid HISS and plain r²SCAN. Each has its own band edges and its own curves, along the line between the two charges' minima. A small v is a vacancy. These missed their lab check: half of 16 in HSE06 were 0.12 to 2.3 eV where the measured activation energy is under 0.09, so a high one doesn't show that the real capture is slow."], "members": [{"member": "Sr_Hf", "note": "Its own record has further notes. HSE06's, DD-r²SCAN's and r²SCAN's rest on an extended curve.", "HSE06": 0.09, "DD-r²SCAN": 0.02, "HISS": 0.02}, {"member": "Sr_Hf–v_O", "note": "It lies on site 2 of O's 4 kinds (2 Hf and 1 Zr at a mean 2.11 Å in the crystal). +1 is never the stable charge. Its own record has further notes. Its +2 is a form that was reached from a neighbouring charge, 0.24 eV (4% of the gap) under the search's, and other members may have such a form uncounted."}, {"member": "Sr_Hf–H_i", "note": "Its own record has further notes. HSE06's, DD-r²SCAN's and r²SCAN's rest on an extended curve.", "HSE06": 0.07, "DD-r²SCAN": 0.01, "HISS": 0.02}, {"member": "N_O–Sr_Hf", "note": "It lies on site 2 of O's 4 kinds (2 Hf and 1 Zr at a mean 2.11 Å in the crystal). Its own record has further notes. In N_O–Sr_Hf(+2), N has left its site. In N_O–Sr_Hf(+1), N has left its site. HSE06's and r²SCAN's rest on an extended curve.", "HSE06": 0.01, "DD-r²SCAN": 0.05, "HISS": 0.07, "r²SCAN": 0.04}, {"member": "F_O–Sr_Hf", "note": "It lies on site 1 of O's 4 kinds (1 Hf and 2 Zr at a mean 2.11 Å in the crystal). Its own record has further notes. HSE06's and DD-r²SCAN's rest on an extended curve.", "HSE06": 0.08, "DD-r²SCAN": 0.02, "HISS": 0.03}, {"member": "Mg_Hf–Sr_Hf", "note": "Its own record has further notes. DD-r²SCAN's rests on an extended curve.", "DD-r²SCAN": 0.03, "HISS": 0.03}, {"member": "Sc_Hf–Sr_Hf", "note": "Its own record has further notes. DD-r²SCAN's rests on an extended curve.", "DD-r²SCAN": 0.03, "HISS": 0.04}, {"member": "Sr_Hf–Y_Hf", "note": "Its own record has further notes. HSE06's, DD-r²SCAN's and HISS's rest on an extended curve.", "DD-r²SCAN": 0.02, "HISS": 0.03}, {"member": "La_Hf–Sr_Hf", "note": "Its own record has further notes. Its +2 is a form that was reached from a neighbouring charge, 0.16 eV (3% of the gap) under the search's, and other members may have such a form uncounted. HSE06's, DD-r²SCAN's and r²SCAN's rest on an extended curve.", "HSE06": 0.07, "DD-r²SCAN": 0.01, "HISS": 0.02}, {"member": "La_Zr–Sr_Hf", "note": "Its own record has further notes. DD-r²SCAN's rests on an extended curve.", "DD-r²SCAN": 0.03, "HISS": 0.03}, {"member": "Sr_Hf–Ta_Hf", "note": "Its own record has further notes. DD-r²SCAN's rests on an extended curve.", "DD-r²SCAN": 0.03, "HISS": 0.04}, {"member": "Sr_Hf–W_Hf", "note": "+1 is never the stable charge. Its own record has further notes. HSE06's, DD-r²SCAN's and HISS's rest on an extended curve."}]}]}